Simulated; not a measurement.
{"series": "on α-cristobalite SiO₂(101) with 4.9 single silanols per nm²: first MEt₃ binds at O–H and loses Et as C₂H₆; and in this step H₂O₂ replaces the grafted group's Et with OOH, releasing C₂H₆", "what_changes": "the central atom M", "about": "These values are gathered from the members' own records, and the series may have further members that aren't given here. A pair of members is compared in the methods that have both. The methods disagree on it if two put it in opposite orders, each by more than any stated margin, and it's otherwise too close to tell if one is within that margin. Signs are counted likewise. A percentage is null where the mean size is within the margin. Agreement between methods doesn't show that they're right.", "quantities": [{"quantity": "the barrier from the lowest earlier minimum on the surface to the saddle, in eV", "methods_and_checks": ["Plane-wave PAW DFT on slabs in VASP 6.6.1, with no zero-point terms. A learned potential proposed the structures, r²SCAN+rVV10 converged them, and any other method is a single point on those. This sort of step missed our check against measurements. Against 4 measured apparent activation energies, of silanes with silica's OH and of water with Al–CH₃, with zero-point terms added, r²SCAN+rVV10 was off by 0.27 eV on average (31% of their mean size), and too low in 2. On the same structures the error was 0.26 eV (30%) in HSE06-D3(BJ), 0.28 eV (33%) in rev-vdW-DF2, 0.48 eV (56%) in RPBE. Of 5 differences over 0.3 eV between those cases, r²SCAN+rVV10 had the right sign in 3, and was off by 0.45 eV (55%) on average. One reference was measured in supercritical CO₂, and one is our slope through two measured rates. No barrier of a metal precursor, or on a nitride, was checked. As a rough test of energies, one molecule's ligand exchanges in r²SCAN+rVV10 released this share of a whole cycle's measured heat, which includes the film's condensation: 72% for Al₂O₃. These checks, and any counts of repeated searches, are from calculations in our DFT code, another code. On our DFT code's structures for 81 cases, VASP's barriers and energies differed from that code's by a mean 0.016 eV in r²SCAN+rVV10 (1.4% of their mean size), by 0.009 eV or less in HSE06-D3(BJ) and RPBE (under 1%), and by 0.031 eV in rev-vdW-DF2 (3%). In the 38 quickest of 64 cases that were repeated whole, r²SCAN+rVV10's values differed by a median 0.013 eV (1%). But three of those searches ended with another path or site, and had values up to fourfold, or 1.5 eV, apart. RPBE has no dispersion term, so can put a state that dispersion binds, as it does a large adsorbed molecule, far too high. The methods' agreement is therefore also counted without it. A value “on a cluster” is a hybrid's on the slab, corrected to the named method on a cluster that is cut from it, and so isn't independent of that hybrid's."], "members": [{"member": "Al", "note": "Its own record lists a doubt.", "r²SCAN+rVV10": 0.67, "CCSD(T) on a cluster": 0.98, "HSE06-D3(BJ)": 0.83, "rev-vdW-DF2": 0.65, "RPBE": 0.82, "ωB97M-V on a cluster": 0.97}, {"member": "Ga", "r²SCAN+rVV10": 1.01, "HSE06-D3(BJ)": 1.17, "rev-vdW-DF2": 1.0, "RPBE": 1.29, "ωB97M-V on a cluster": 1.29}], "agreement": {"margin": 0.03, "all methods but CCSD(T) on a cluster and RPBE and ωB97M-V on a cluster": {"on_each_member's_sign": {"agree": 2, "disagree": 0}, "on_each_pair's_order": {"agree": 1, "disagree": 0}}, "all methods": {"on_each_member's_sign": {"agree": 2, "disagree": 0}, "on_each_pair's_order": {"agree": 1, "disagree": 0}}, "HSE06-D3(BJ) against r²SCAN+rVV10": {"on_each_member's_sign": {"agree": 2, "disagree": 0}, "on_each_pair's_order": {"agree": 1, "disagree": 0}, "mean_difference": 0.16, "mean_absolute_difference_as_percent_of_the_mean_size": 19.0, "mean_absolute_difference_in_changes_between_members_as_percent_of_their_mean_size": 0.0}, "rev-vdW-DF2 against r²SCAN+rVV10": {"on_each_member's_sign": {"agree": 2, "disagree": 0}, "on_each_pair's_order": {"agree": 1, "disagree": 0}, "mean_difference": -0.015, "mean_absolute_difference_as_percent_of_the_mean_size": 1.8, "mean_absolute_difference_in_changes_between_members_as_percent_of_their_mean_size": 2.9}, "RPBE against r²SCAN+rVV10": {"on_each_member's_sign": {"agree": 2, "disagree": 0}, "on_each_pair's_order": {"agree": 1, "disagree": 0}, "mean_difference": 0.215, "mean_absolute_difference_as_percent_of_the_mean_size": 25.6, "mean_absolute_difference_in_changes_between_members_as_percent_of_their_mean_size": 38.2}, "ωB97M-V on a cluster against r²SCAN+rVV10": {"on_each_member's_sign": {"agree": 2, "disagree": 0}, "on_each_pair's_order": {"agree": 1, "disagree": 0}, "mean_difference": 0.29, "mean_absolute_difference_as_percent_of_the_mean_size": 34.5, "mean_absolute_difference_in_changes_between_members_as_percent_of_their_mean_size": 5.9}}}, {"quantity": "the largest rise on the whole way from the reactants to the products, any desorption included, in eV", "methods_and_checks": ["Plane-wave PAW DFT on slabs in VASP 6.6.1, with no zero-point terms. A learned potential proposed the structures, r²SCAN+rVV10 converged them, and any other method is a single point on those. This sort of step missed our check against measurements. Against 4 measured apparent activation energies, of silanes with silica's OH and of water with Al–CH₃, with zero-point terms added, r²SCAN+rVV10 was off by 0.27 eV on average (31% of their mean size), and too low in 2. On the same structures the error was 0.26 eV (30%) in HSE06-D3(BJ), 0.28 eV (33%) in rev-vdW-DF2, 0.48 eV (56%) in RPBE. Of 5 differences over 0.3 eV between those cases, r²SCAN+rVV10 had the right sign in 3, and was off by 0.45 eV (55%) on average. One reference was measured in supercritical CO₂, and one is our slope through two measured rates. No barrier of a metal precursor, or on a nitride, was checked. As a rough test of energies, one molecule's ligand exchanges in r²SCAN+rVV10 released this share of a whole cycle's measured heat, which includes the film's condensation: 72% for Al₂O₃. These checks, and any counts of repeated searches, are from calculations in our DFT code, another code. On our DFT code's structures for 81 cases, VASP's barriers and energies differed from that code's by a mean 0.016 eV in r²SCAN+rVV10 (1.4% of their mean size), by 0.009 eV or less in HSE06-D3(BJ) and RPBE (under 1%), and by 0.031 eV in rev-vdW-DF2 (3%). In the 38 quickest of 64 cases that were repeated whole, r²SCAN+rVV10's values differed by a median 0.013 eV (1%). But three of those searches ended with another path or site, and had values up to fourfold, or 1.5 eV, apart. RPBE has no dispersion term, so can put a state that dispersion binds, as it does a large adsorbed molecule, far too high. The methods' agreement is therefore also counted without it. A value “on a cluster” is a hybrid's on the slab, corrected to the named method on a cluster that is cut from it, and so isn't independent of that hybrid's."], "members": [{"member": "Al", "note": "Its own record lists a doubt.", "r²SCAN+rVV10": 0.67, "CCSD(T) on a cluster": 0.98, "HSE06-D3(BJ)": 0.83, "rev-vdW-DF2": 0.65, "RPBE": 0.82, "ωB97M-V on a cluster": 0.97}, {"member": "Ga", "r²SCAN+rVV10": 1.01, "HSE06-D3(BJ)": 1.17, "rev-vdW-DF2": 1.0, "RPBE": 1.29, "ωB97M-V on a cluster": 1.29}], "agreement": {"margin": 0.03, "all methods but CCSD(T) on a cluster and RPBE and ωB97M-V on a cluster": {"on_each_member's_sign": {"agree": 2, "disagree": 0}, "on_each_pair's_order": {"agree": 1, "disagree": 0}}, "all methods": {"on_each_member's_sign": {"agree": 2, "disagree": 0}, "on_each_pair's_order": {"agree": 1, "disagree": 0}}, "HSE06-D3(BJ) against r²SCAN+rVV10": {"on_each_member's_sign": {"agree": 2, "disagree": 0}, "on_each_pair's_order": {"agree": 1, "disagree": 0}, "mean_difference": 0.16, "mean_absolute_difference_as_percent_of_the_mean_size": 19.0, "mean_absolute_difference_in_changes_between_members_as_percent_of_their_mean_size": 0.0}, "rev-vdW-DF2 against r²SCAN+rVV10": {"on_each_member's_sign": {"agree": 2, "disagree": 0}, "on_each_pair's_order": {"agree": 1, "disagree": 0}, "mean_difference": -0.015, "mean_absolute_difference_as_percent_of_the_mean_size": 1.8, "mean_absolute_difference_in_changes_between_members_as_percent_of_their_mean_size": 2.9}, "RPBE against r²SCAN+rVV10": {"on_each_member's_sign": {"agree": 2, "disagree": 0}, "on_each_pair's_order": {"agree": 1, "disagree": 0}, "mean_difference": 0.215, "mean_absolute_difference_as_percent_of_the_mean_size": 25.6, "mean_absolute_difference_in_changes_between_members_as_percent_of_their_mean_size": 38.2}, "ωB97M-V on a cluster against r²SCAN+rVV10": {"on_each_member's_sign": {"agree": 2, "disagree": 0}, "on_each_pair's_order": {"agree": 1, "disagree": 0}, "mean_difference": 0.29, "mean_absolute_difference_as_percent_of_the_mean_size": 34.5, "mean_absolute_difference_in_changes_between_members_as_percent_of_their_mean_size": 5.9}}}, {"quantity": "the saddle's energy from the gas, in eV", "methods_and_checks": ["Plane-wave PAW DFT on slabs in VASP 6.6.1, with no zero-point terms. A learned potential proposed the structures, r²SCAN+rVV10 converged them, and any other method is a single point on those. This sort of step missed our check against measurements. Against 4 measured apparent activation energies, of silanes with silica's OH and of water with Al–CH₃, with zero-point terms added, r²SCAN+rVV10 was off by 0.27 eV on average (31% of their mean size), and too low in 2. On the same structures the error was 0.26 eV (30%) in HSE06-D3(BJ), 0.28 eV (33%) in rev-vdW-DF2, 0.48 eV (56%) in RPBE. Of 5 differences over 0.3 eV between those cases, r²SCAN+rVV10 had the right sign in 3, and was off by 0.45 eV (55%) on average. One reference was measured in supercritical CO₂, and one is our slope through two measured rates. No barrier of a metal precursor, or on a nitride, was checked. As a rough test of energies, one molecule's ligand exchanges in r²SCAN+rVV10 released this share of a whole cycle's measured heat, which includes the film's condensation: 72% for Al₂O₃. These checks, and any counts of repeated searches, are from calculations in our DFT code, another code. On our DFT code's structures for 81 cases, VASP's barriers and energies differed from that code's by a mean 0.016 eV in r²SCAN+rVV10 (1.4% of their mean size), by 0.009 eV or less in HSE06-D3(BJ) and RPBE (under 1%), and by 0.031 eV in rev-vdW-DF2 (3%). In the 38 quickest of 64 cases that were repeated whole, r²SCAN+rVV10's values differed by a median 0.013 eV (1%). But three of those searches ended with another path or site, and had values up to fourfold, or 1.5 eV, apart. RPBE has no dispersion term, so can put a state that dispersion binds, as it does a large adsorbed molecule, far too high. The methods' agreement is therefore also counted without it. A value “on a cluster” is a hybrid's on the slab, corrected to the named method on a cluster that is cut from it, and so isn't independent of that hybrid's."], "members": [{"member": "Al", "note": "Its own record lists a doubt.", "r²SCAN+rVV10": -0.27, "CCSD(T) on a cluster": 0.13, "HSE06-D3(BJ)": -0.06, "rev-vdW-DF2": -0.21, "RPBE": 0.33, "ωB97M-V on a cluster": 0.11}, {"member": "Ga", "r²SCAN+rVV10": 0.14, "HSE06-D3(BJ)": 0.37, "rev-vdW-DF2": 0.24, "RPBE": 0.91, "ωB97M-V on a cluster": 0.52}], "agreement": {"margin": 0.03, "all methods but CCSD(T) on a cluster and RPBE and ωB97M-V on a cluster": {"on_each_member's_sign": {"agree": 2, "disagree": 0}, "on_each_pair's_order": {"agree": 1, "disagree": 0}}, "all methods": {"on_each_member's_sign": {"agree": 1, "disagree": 1}, "on_each_pair's_order": {"agree": 1, "disagree": 0}}, "HSE06-D3(BJ) against r²SCAN+rVV10": {"on_each_member's_sign": {"agree": 2, "disagree": 0}, "on_each_pair's_order": {"agree": 1, "disagree": 0}, "mean_difference": 0.22, "mean_absolute_difference_as_percent_of_the_mean_size": 107.3, "mean_absolute_difference_in_changes_between_members_as_percent_of_their_mean_size": 4.9}, "rev-vdW-DF2 against r²SCAN+rVV10": {"on_each_member's_sign": {"agree": 2, "disagree": 0}, "on_each_pair's_order": {"agree": 1, "disagree": 0}, "mean_difference": 0.08, "mean_absolute_difference_as_percent_of_the_mean_size": 39.0, "mean_absolute_difference_in_changes_between_members_as_percent_of_their_mean_size": 9.8}, "RPBE against r²SCAN+rVV10": {"on_each_member's_sign": {"agree": 1, "disagree": 1}, "on_each_pair's_order": {"agree": 1, "disagree": 0}, "mean_difference": 0.685, "mean_absolute_difference_as_percent_of_the_mean_size": 334.1, "mean_absolute_difference_in_changes_between_members_as_percent_of_their_mean_size": 41.5}, "ωB97M-V on a cluster against r²SCAN+rVV10": {"on_each_member's_sign": {"agree": 1, "disagree": 1}, "on_each_pair's_order": {"agree": 1, "disagree": 0}, "mean_difference": 0.38, "mean_absolute_difference_as_percent_of_the_mean_size": 185.4, "mean_absolute_difference_in_changes_between_members_as_percent_of_their_mean_size": 0.0}}}, {"quantity": "the adsorption energy, in eV", "methods_and_checks": ["Plane-wave PAW DFT on slabs in VASP 6.6.1, with no zero-point terms. A learned potential proposed the structures, r²SCAN+rVV10 converged them, and any other method is a single point on those. This sort of step missed our check against measurements. Against 4 measured apparent activation energies, of silanes with silica's OH and of water with Al–CH₃, with zero-point terms added, r²SCAN+rVV10 was off by 0.27 eV on average (31% of their mean size), and too low in 2. On the same structures the error was 0.26 eV (30%) in HSE06-D3(BJ), 0.28 eV (33%) in rev-vdW-DF2, 0.48 eV (56%) in RPBE. Of 5 differences over 0.3 eV between those cases, r²SCAN+rVV10 had the right sign in 3, and was off by 0.45 eV (55%) on average. One reference was measured in supercritical CO₂, and one is our slope through two measured rates. No barrier of a metal precursor, or on a nitride, was checked. As a rough test of energies, one molecule's ligand exchanges in r²SCAN+rVV10 released this share of a whole cycle's measured heat, which includes the film's condensation: 72% for Al₂O₃. These checks, and any counts of repeated searches, are from calculations in our DFT code, another code. On our DFT code's structures for 81 cases, VASP's barriers and energies differed from that code's by a mean 0.016 eV in r²SCAN+rVV10 (1.4% of their mean size), by 0.009 eV or less in HSE06-D3(BJ) and RPBE (under 1%), and by 0.031 eV in rev-vdW-DF2 (3%). In the 38 quickest of 64 cases that were repeated whole, r²SCAN+rVV10's values differed by a median 0.013 eV (1%). But three of those searches ended with another path or site, and had values up to fourfold, or 1.5 eV, apart. RPBE has no dispersion term, so can put a state that dispersion binds, as it does a large adsorbed molecule, far too high. The methods' agreement is therefore also counted without it. A value “on a cluster” is a hybrid's on the slab, corrected to the named method on a cluster that is cut from it, and so isn't independent of that hybrid's."], "members": [{"member": "Al", "note": "Its own record lists a doubt. In its adsorbed state a bond of the surface's own has already changed.", "r²SCAN+rVV10": -0.94, "CCSD(T) on a cluster": -0.85, "HSE06-D3(BJ)": -0.89, "rev-vdW-DF2": -0.87, "RPBE": -0.49, "ωB97M-V on a cluster": -0.86}, {"member": "Ga", "note": "In its adsorbed state a bond of the surface's own has already changed.", "r²SCAN+rVV10": -0.88, "HSE06-D3(BJ)": -0.79, "rev-vdW-DF2": -0.76, "RPBE": -0.38, "ωB97M-V on a cluster": -0.77}], "agreement": {"margin": 0.03, "all methods but CCSD(T) on a cluster and RPBE and ωB97M-V on a cluster": {"on_each_member's_sign": {"agree": 2, "disagree": 0}, "on_each_pair's_order": {"agree": 1, "disagree": 0}}, "all methods": {"on_each_member's_sign": {"agree": 2, "disagree": 0}, "on_each_pair's_order": {"agree": 1, "disagree": 0}}, "HSE06-D3(BJ) against r²SCAN+rVV10": {"on_each_member's_sign": {"agree": 2, "disagree": 0}, "on_each_pair's_order": {"agree": 1, "disagree": 0}, "mean_difference": 0.07, "mean_absolute_difference_as_percent_of_the_mean_size": 7.7, "mean_absolute_difference_in_changes_between_members_as_percent_of_their_mean_size": 66.7}, "rev-vdW-DF2 against r²SCAN+rVV10": {"on_each_member's_sign": {"agree": 2, "disagree": 0}, "on_each_pair's_order": {"agree": 1, "disagree": 0}, "mean_difference": 0.095, "mean_absolute_difference_as_percent_of_the_mean_size": 10.4, "mean_absolute_difference_in_changes_between_members_as_percent_of_their_mean_size": 83.3}, "RPBE against r²SCAN+rVV10": {"on_each_member's_sign": {"agree": 2, "disagree": 0}, "on_each_pair's_order": {"agree": 1, "disagree": 0}, "mean_difference": 0.475, "mean_absolute_difference_as_percent_of_the_mean_size": 52.2, "mean_absolute_difference_in_changes_between_members_as_percent_of_their_mean_size": 83.3}, "ωB97M-V on a cluster against r²SCAN+rVV10": {"on_each_member's_sign": {"agree": 2, "disagree": 0}, "on_each_pair's_order": {"agree": 1, "disagree": 0}, "mean_difference": 0.095, "mean_absolute_difference_as_percent_of_the_mean_size": 10.4, "mean_absolute_difference_in_changes_between_members_as_percent_of_their_mean_size": 50.0}}}, {"quantity": "the reaction energy, in eV", "methods_and_checks": ["Plane-wave PAW DFT on slabs in VASP 6.6.1, with no zero-point terms. A learned potential proposed the structures, r²SCAN+rVV10 converged them, and any other method is a single point on those. This sort of step missed our check against measurements. Against 4 measured apparent activation energies, of silanes with silica's OH and of water with Al–CH₃, with zero-point terms added, r²SCAN+rVV10 was off by 0.27 eV on average (31% of their mean size), and too low in 2. On the same structures the error was 0.26 eV (30%) in HSE06-D3(BJ), 0.28 eV (33%) in rev-vdW-DF2, 0.48 eV (56%) in RPBE. Of 5 differences over 0.3 eV between those cases, r²SCAN+rVV10 had the right sign in 3, and was off by 0.45 eV (55%) on average. One reference was measured in supercritical CO₂, and one is our slope through two measured rates. No barrier of a metal precursor, or on a nitride, was checked. As a rough test of energies, one molecule's ligand exchanges in r²SCAN+rVV10 released this share of a whole cycle's measured heat, which includes the film's condensation: 72% for Al₂O₃. These checks, and any counts of repeated searches, are from calculations in our DFT code, another code. On our DFT code's structures for 81 cases, VASP's barriers and energies differed from that code's by a mean 0.016 eV in r²SCAN+rVV10 (1.4% of their mean size), by 0.009 eV or less in HSE06-D3(BJ) and RPBE (under 1%), and by 0.031 eV in rev-vdW-DF2 (3%). In the 38 quickest of 64 cases that were repeated whole, r²SCAN+rVV10's values differed by a median 0.013 eV (1%). But three of those searches ended with another path or site, and had values up to fourfold, or 1.5 eV, apart. RPBE has no dispersion term, so can put a state that dispersion binds, as it does a large adsorbed molecule, far too high. The methods' agreement is therefore also counted without it. A value “on a cluster” is a hybrid's on the slab, corrected to the named method on a cluster that is cut from it, and so isn't independent of that hybrid's."], "members": [{"member": "Al", "note": "Its own record lists a doubt.", "r²SCAN+rVV10": -1.94, "HSE06-D3(BJ)": -1.75, "rev-vdW-DF2": -1.82, "RPBE": -1.86}, {"member": "Ga", "r²SCAN+rVV10": -1.16, "HSE06-D3(BJ)": -1.05, "rev-vdW-DF2": -1.1, "RPBE": -1.29}], "agreement": {"margin": 0.03, "all methods but RPBE": {"on_each_member's_sign": {"agree": 2, "disagree": 0}, "on_each_pair's_order": {"agree": 1, "disagree": 0}}, "all methods": {"on_each_member's_sign": {"agree": 2, "disagree": 0}, "on_each_pair's_order": {"agree": 1, "disagree": 0}}, "HSE06-D3(BJ) against r²SCAN+rVV10": {"on_each_member's_sign": {"agree": 2, "disagree": 0}, "on_each_pair's_order": {"agree": 1, "disagree": 0}, "mean_difference": 0.15, "mean_absolute_difference_as_percent_of_the_mean_size": 9.7, "mean_absolute_difference_in_changes_between_members_as_percent_of_their_mean_size": 10.3}, "rev-vdW-DF2 against r²SCAN+rVV10": {"on_each_member's_sign": {"agree": 2, "disagree": 0}, "on_each_pair's_order": {"agree": 1, "disagree": 0}, "mean_difference": 0.09, "mean_absolute_difference_as_percent_of_the_mean_size": 5.8, "mean_absolute_difference_in_changes_between_members_as_percent_of_their_mean_size": 7.7}, "RPBE against r²SCAN+rVV10": {"on_each_member's_sign": {"agree": 2, "disagree": 0}, "on_each_pair's_order": {"agree": 1, "disagree": 0}, "mean_difference": -0.025, "mean_absolute_difference_as_percent_of_the_mean_size": 6.8, "mean_absolute_difference_in_changes_between_members_as_percent_of_their_mean_size": 26.9}}}]}